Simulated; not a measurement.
{"formula": "Y4Ag3Au", "space_group": "P4/mmm", "property": "surface energy and work function", "of": {"face": "(1 0 0)", "terminations": ["Ag2Au (out of Ag3Au), with 4 Y at 1.81 Å beneath it as cut", "Ag (out of Ag3Au), with 4 Y at 1.81 Å beneath it as cut"]}, "method": {"name": "r²SCAN on a slab", "program": "dft", "known_error": "In our r²SCAN tests, work functions were 0.2 eV too low on average and up to 0.7 (37 faces of 16 crystals), and five elements' mean surface energies within 21% of measurement; compounds' are untested."}, "notes": ["The surface stress is rough: in our test on one face of a metal, it went from 0.8 to 1.9 N/m with the mesh and the thickness.", "The cut shares one plane's atoms unevenly between the two sides, and a face that ends in a whole plane can have very different values.", "The cut breaks 23.0 Y–Ag (3.13 to 3.16 Å), 7.7 Ag–Ag (3.61 to 3.62 Å), 7.7 Y–Au (3.10 Å), 7.7 Y–Y (3.61 Å), 1.9 Ag–Au (3.61 Å) and 1.9 Au–Au (3.61 Å) bonds per nm², for the two new faces together.", "The slab's two sides differ, so its energy and stress are their means, and any pair of numbers is in the order of the terminations.", "The slab is bare and stoichiometric. A learned potential (PET-OMat) chose its cut and starting positions, from which r²SCAN relaxed it, with its middle held. A reconstruction may have been missed, and no other thickness was tried.", "The values leave out spin–orbit coupling."], "values": {"mean_surface_energy_J_per_m2": 1.33, "work_function_eV": [4.05, 3.66], "mean_tensile_surface_stress_averaged_over_directions_N_per_m": 0.6, "outer_atoms_move_out_from_slab_middle_A": [{"Ag": -0.09, "Au": -0.24}, {"Ag": -0.18}]}, "structure": {"cell": {"a": 3.614, "c": 14.469}, "sites": [["Y", "2g", 0, 0, 0.126], ["Y", "2g", 0, 0, 0.3786], ["Ag", "1c", 0.5, 0.5, 0], ["Ag", "2h", 0.5, 0.5, 0.2504], ["Au", "1d", 0.5, 0.5, 0.5]], "relaxed_in": "r²SCAN", "starting_structure": "a calculated one from the Alexandria database", "slab": {"atoms": 24, "thickness_A": 10.8, "surface_cell": {"a": 3.61, "b": 14.47, "gamma": 90.0}}}, "ground_state": {"method": "r²SCAN", "program": "dft", "energy_above_hull_meV_per_atom": 6, "magnetic_order": "none"}, "notes_on_the_results": {"notes": ["Another cut of this face gives 1.31 J/m², as the mean of its two sides.", "Another cut of this face gives 1.43 J/m²."]}, "run_times": {"this_property": ["The learned potential PET-OMat, first guess at the structure, which DFT may not use (8 atoms): 7 s on 4 vCPUs (Intel Xeon).", "The learned potential PET-OMat, screening and relaxations of candidate slabs, 3 runs (at most 112 atoms): from 17 s (1 face) to 2.5 min (15 faces) on 16 vCPUs (Intel Xeon), summing to 3.3 min.", "r²SCAN relaxation in a fixed cell, 4 runs (cell with vacuum): from 35 s (24 atoms, 30 k-points, 5 steps) to 76 s (40 atoms, 20 k-points, 4 steps) on 16 vCPUs, summing to 3.8 min.", "r²SCAN relaxation in a fixed cell, 2 runs (8 atoms, 100 k-points, cell with vacuum): 30 s (3 steps) and 36 s (4 steps) on 4 vCPUs (AMD EPYC).", "r²SCAN single point, 5 runs: from 29 s to 40 s (both of those: 24 atoms, 60 k-points, cell with vacuum) on 16 vCPUs (AMD EPYC), summing to 3.0 min.", "r²SCAN single point, 4 runs (8 atoms): from 25 s (1,125 k-points) to 48 s (1,080 k-points) on 4 vCPUs (Intel Xeon), summing to 2.2 min.", "Together these used 2.9 vCPU-hours.", "These runs were for 6 cuts of its faces together."]}}